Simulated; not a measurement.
{"material": "Pd(111) on C(111) (diamond structure)", "family": "metal films on covalent crystals", "design": {"metal": "Pd(111)", "substrate": "diamond(111)"}, "interface": "Pd(111) on C(111) (diamond structure)", "metal_structure": "fcc", "model": "A clean film on a clean face, at 0 K. It is strained to a common cell with at least six of its atoms to a layer, and never to a smaller one or a multiple of that, even where the two lattices match, so it usually meets the face at many different sites. The work of adhesion is the work to part them, or twice the metal's surface energy if that is less. The contact angle follows from it by the Young–Dupré equation.", "method": "r²SCAN+rVV10 with PAW at 450 eV, in the DFT code. The learned potential PET-MAD searched for the face's reconstruction and the film's placing, and DFT relaxed the lowest that it found, with the ceramic's lower half held and the film's outer layers rigid. There is no dipole correction. The ceramic's surface energy is for a slab 32 Å thick, with four times the layers of the one under the film and all its atoms free, by r²SCAN+rVV10, with its own PAW datasets and a smooth cutoff centred on 450 eV, with a dipole correction and 0.05 eV of smearing. A slab half as thick gives the same within 1%. Each material's crystal, the ceramic's surface energy, the metal's and an insulator's band edges were calculated once beforehand, and aren't among this design's timed runs. The crystals and edges are from the DFT code, and a surface energy whose method isn't given above is from the DFT code.", "check_against_measurements": {"summary": "This method failed its check. The work of adhesion was compared with published wetting, mostly read at second hand. Nearly all is of liquid drops, whose works were divided by 0.78, the median ratio of the liquids' measured tensions to the calculated surface energies. On 27 pairs, changes were 0.65 J/m² off, where 0.45 was allowed and predicting none gives 0.61, and the values were 0.7 J/m² too high on average, perhaps because the measured faces were oxidised. Changes of metal on one crystal were 0.44 off, against 0.70, and changes of crystal 0.92, against 0.36. The angle was not scored, and the height and the barrier are unchecked. Only six of the listed crystals were compared, and no film of Sb, Bi or a compound.", "properties": {}}, "caution": "Some of these results are doubtful; see the notes after them.", "work_of_adhesion_J_per_m2": 2.16, "work_to_part_J_per_m2": 2.16, "work_to_part_before_sides_relax_J_per_m2": 2.76, "work_to_part_by_PET_MAD_J_per_m2": 1.5, "given_back_as_sides_relax_J_per_m2": {"film": 0.09, "ceramic": 0.5}, "contact_angle_degrees": 82, "metal_surface_energy_J_per_m2": 1.89, "ceramic_surface_energy_mean_of_both_faces_J_per_m2": 4.15, "first_layer_above_highest_ceramic_atom_angstrom": 1.95, "first_layer_to_nearest_ceramic_atom": {"Pd–C": {"least_angstrom": 2.07, "mean_angstrom": 2.27, "film_atoms": 10, "film_atoms_near_the_least": 8, "near_means_within_angstrom": 0.35}}, "in_the_top_angstrom_of_a_cell_of_the_bare_face": "4 C", "area_angstrom2": 65.8, "film_principal_strains": [0.0557, -0.0498], "angle_as_laid_between_film_shortest_in_plane_bond_and_face_shortest_repeat_degrees": 17.5, "k_mesh": [4, 3, 1], "electron_barrier_with_HSE06_edges_eV": 3.78, "ceramic_HSE06_gap_on_its_mesh_eV": 5.34, "barrier_range_over_the_middle_atoms_eV": 0.27, "barrier_definition": "The bulk's HSE06 conduction edge, lined up on the electrostatic potential at the slab's middle atoms, less the slab's r²SCAN+rVV10 Fermi level. The range is the span of those atoms' line-ups. That span is between single sites of a thin, relaxed slab, and isn't the mean's error. In 173 test designs the innermost atoms alone moved the mean by at most about 0.25 eV.", "bulk_HSE06_and_r2SCAN_edges_seconds_on_16_CPUs": 7, "structure_relaxed_by_PET_MAD": {"cell_angstrom": [[3.774, 6.537, 0.0], [-6.29, 6.537, 0.0], [0.0, 0.0, 27.003]], "elements": ["C", "C", "C", "C", "C", "C", "C", "C", "C", "C", "C", "C", "C", "C", "C", "C", "C", "C", "C", "C", "C", "C", "C", "C", "C", "C", "C", "C", "C", "C", "C", "C", "C", "C", "C", "C", "C", "C", "C", "C", "C", "C", "C", "C", "C", "C", "C", "C", "C", "C", "C", "C", "C", "C", "C", "C", "C", "C", "C", "C", "C", "C", "C", "C", "C", "C", "C", "C", "C", "C", "C", "C", "C", "C", "C", "C", "C", "C", "C", "C", "C", "C", "C", "C", "C", "C", "C", "C", "C", "C", "C", "C", "C", "C", "C", "C", "Pd", "Pd", "Pd", "Pd", "Pd", "Pd", "Pd", "Pd", "Pd", "Pd", "Pd", "Pd", "Pd", "Pd", "Pd", "Pd", "Pd", "Pd", "Pd", "Pd", "Pd", "Pd", "Pd", "Pd", "Pd", "Pd", "Pd", "Pd", "Pd", "Pd", "Pd", "Pd", "Pd", "Pd", "Pd", "Pd", "Pd", "Pd", "Pd", "Pd"], "positions_angstrom": [[0.572, 5.48, 5.502], [1.83, 7.659, 5.502], [-0.686, 3.302, 5.502], [-3.202, 7.659, 5.502], [-1.944, 9.838, 5.502], [-4.46, 5.48, 5.502], [-3.106, 11.962, 6.195], [-5.622, 7.604, 6.195], [-4.364, 9.783, 6.195], [-0.59, 7.604, 6.195], [-3.106, 3.247, 6.195], [-1.848, 5.425, 6.195], [-0.653, 4.736, 5.5], [0.605, 6.915, 5.5], [-1.911, 2.557, 5.5], [-4.427, 6.915, 5.5], [-3.169, 9.094, 5.5], [-1.911, 11.272, 5.5], [1.758, 4.796, 6.2], [3.016, 6.975, 6.2], [0.5, 2.618, 6.2], [-2.016, 6.975, 6.2], [-0.758, 9.154, 6.2], [-3.274, 4.796, 6.2], [-1.32, 5.12, 7.734], [-0.063, 7.299, 7.734], [-2.578, 2.941, 7.734], [-5.094, 7.299, 7.734], [-3.836, 9.478, 7.734], [-2.578, 11.657, 7.734], [1.295, 5.063, 7.754], [2.553, 7.242, 7.754], [0.037, 2.884, 7.754], [-2.479, 7.242, 7.754], [-1.221, 9.421, 7.754], [-3.737, 5.063, 7.754], [-2.516, 4.358, 8.259], [-1.258, 6.537, 8.259], [-0.0, 8.715, 8.259], [0.0, 0.0, 8.259], [1.258, 2.179, 8.259], [2.516, 4.358, 8.259], [-0.0, 4.358, 8.259], [1.258, 6.537, 8.259], [-1.258, 2.179, 8.259], [-3.774, 6.537, 8.259], [-2.516, 8.715, 8.259], [-1.258, 10.894, 8.259], [-2.516, 4.359, 9.91], [-1.261, 6.538, 9.913], [-0.004, 8.717, 9.91], [-0.004, 0.002, 9.905], [1.254, 2.181, 9.911], [2.515, 4.36, 9.909], [-0.006, 4.364, 9.746], [1.248, 6.542, 9.744], [-1.268, 2.184, 9.739], [-3.779, 6.539, 9.746], [-2.524, 8.718, 9.742], [-1.261, 10.898, 9.742], [0.047, 5.785, 10.32], [1.303, 7.961, 10.318], [-1.206, 3.603, 10.313], [-3.726, 7.957, 10.318], [-2.46, 10.137, 10.31], [-4.979, 5.78, 10.31], [2.467, 5.838, 10.336], [-0.053, 1.481, 10.334], [1.213, 3.662, 10.344], [-1.307, 8.016, 10.34], [-0.042, 10.195, 10.344], [-2.561, 5.836, 10.346], [-0.61, 6.161, 12.685], [0.67, 8.314, 12.748], [-1.807, 3.937, 12.726], [-4.374, 8.335, 12.662], [-3.08, 10.526, 12.655], [-5.642, 6.16, 12.584], [1.974, 6.121, 11.86], [-0.536, 1.755, 11.83], [0.731, 3.939, 11.858], [-1.788, 8.299, 11.841], [-0.509, 10.466, 11.844], [-3.042, 6.11, 11.866], [-1.878, 5.438, 12.679], [-0.683, 7.662, 12.726], [-3.158, 3.286, 12.745], [-5.695, 7.617, 12.643], [-4.401, 9.807, 12.661], [-3.134, 11.985, 12.584], [0.552, 5.496, 11.864], [1.791, 7.676, 11.838], [-0.702, 3.305, 11.836], [-3.221, 7.668, 11.85], [-1.955, 9.851, 11.827], [-4.464, 5.484, 11.853], [-1.617, 8.319, 14.649], [-2.376, 10.933, 14.671], [-4.949, 11.694, 14.875], [-0.086, 12.936, 14.847], [-2.619, 13.698, 14.644], [1.041, 7.794, 14.745], [-0.587, 15.59, 14.674], [-3.362, 16.312, 14.661], [0.272, 10.312, 14.752], [2.511, 12.315, 14.695], [-0.577, 7.213, 17.002], [-1.153, 9.828, 16.99], [-3.788, 10.489, 17.031], [1.027, 11.805, 17.012], [-1.63, 12.434, 17.005], [-4.211, 13.148, 16.995], [0.549, 14.439, 16.988], [-2.122, 15.079, 16.958], [1.522, 9.203, 17.051], [-2.651, 17.678, 17.036], [0.535, 6.06, 19.256], [0.032, 8.675, 19.256], [-2.61, 9.329, 19.256], [2.171, 10.636, 19.256], [-0.471, 11.29, 19.256], [-3.113, 11.943, 19.256], [1.668, 13.251, 19.256], [-0.974, 13.904, 19.256], [-3.616, 14.558, 19.256], [-1.477, 16.519, 19.256], [-1.561, 8.239, 21.502], [-2.064, 10.854, 21.502], [-4.706, 11.508, 21.502], [0.074, 12.815, 21.502], [-2.568, 13.468, 21.502], [1.08, 7.586, 21.502], [-0.429, 15.43, 21.502], [-3.071, 16.083, 21.502], [0.577, 10.2, 21.502], [2.716, 12.161, 21.502]]}, "structure_relaxed_by_DFT": {"cell_angstrom": [[3.774, 6.537, 0.0], [-6.29, 6.537, 0.0], [0.0, 0.0, 27.003]], "elements": ["C", "C", "C", "C", "C", "C", "C", "C", "C", "C", "C", "C", "C", "C", "C", "C", "C", "C", "C", "C", "C", "C", "C", "C", "C", "C", "C", "C", "C", "C", "C", "C", "C", "C", "C", "C", "C", "C", "C", "C", "C", "C", "C", "C", "C", "C", "C", "C", "C", "C", "C", "C", "C", "C", "C", "C", "C", "C", "C", "C", "C", "C", "C", "C", "C", "C", "C", "C", "C", "C", "C", "C", "C", "C", "C", "C", "C", "C", "C", "C", "C", "C", "C", "C", "C", "C", "C", "C", "C", "C", "C", "C", "C", "C", "C", "C", "Pd", "Pd", "Pd", "Pd", "Pd", "Pd", "Pd", "Pd", "Pd", "Pd", "Pd", "Pd", "Pd", "Pd", "Pd", "Pd", "Pd", "Pd", "Pd", "Pd", "Pd", "Pd", "Pd", "Pd", "Pd", "Pd", "Pd", "Pd", "Pd", "Pd", "Pd", "Pd", "Pd", "Pd", "Pd", "Pd", "Pd", "Pd", "Pd", "Pd"], "positions_angstrom": [[0.572, 5.48, 5.502], [1.83, 7.659, 5.502], [-0.686, 3.302, 5.502], [-3.202, 7.659, 5.502], [-1.944, 9.838, 5.502], [-4.46, 5.48, 5.502], [-3.106, 11.962, 6.195], [-5.622, 7.604, 6.195], [-4.364, 9.783, 6.195], [-0.59, 7.604, 6.195], [-3.106, 3.247, 6.195], [-1.848, 5.425, 6.195], [-0.653, 4.736, 5.5], [0.605, 6.915, 5.5], [-1.911, 2.557, 5.5], [-4.427, 6.915, 5.5], [-3.169, 9.094, 5.5], [-1.911, 11.272, 5.5], [1.758, 4.796, 6.2], [3.016, 6.975, 6.2], [0.5, 2.618, 6.2], [-2.016, 6.975, 6.2], [-0.758, 9.154, 6.2], [-3.274, 4.796, 6.2], [-1.32, 5.12, 7.734], [-0.063, 7.299, 7.734], [-2.578, 2.941, 7.734], [-5.094, 7.299, 7.734], [-3.836, 9.478, 7.734], [-2.578, 11.657, 7.734], [1.295, 5.063, 7.754], [2.553, 7.242, 7.754], [0.037, 2.884, 7.754], [-2.479, 7.242, 7.754], [-1.221, 9.421, 7.754], [-3.737, 5.063, 7.754], [-2.516, 4.358, 8.259], [-1.258, 6.537, 8.259], [0.0, 8.715, 8.259], [0.0, 0.0, 8.259], [1.258, 2.179, 8.259], [2.516, 4.358, 8.259], [0.0, 4.358, 8.259], [1.258, 6.537, 8.259], [-1.258, 2.179, 8.259], [-3.774, 6.537, 8.259], [-2.516, 8.715, 8.259], [-1.258, 10.894, 8.259], [-2.515, 4.358, 9.906], [-1.26, 6.538, 9.908], [-0.003, 8.716, 9.905], [-0.003, 0.001, 9.905], [1.254, 2.18, 9.906], [2.515, 4.36, 9.906], [-0.007, 4.364, 9.741], [1.248, 6.542, 9.741], [-1.269, 2.184, 9.736], [-3.78, 6.539, 9.741], [-2.524, 8.718, 9.737], [-1.262, 10.898, 9.738], [0.05, 5.784, 10.321], [1.304, 7.961, 10.318], [-1.205, 3.602, 10.314], [-3.724, 7.956, 10.318], [-2.46, 10.137, 10.312], [-4.976, 5.778, 10.315], [2.465, 5.839, 10.341], [-0.054, 1.482, 10.335], [1.21, 3.663, 10.343], [-1.308, 8.017, 10.338], [-0.043, 10.195, 10.343], [-2.562, 5.836, 10.346], [-0.606, 6.156, 12.676], [0.674, 8.311, 12.739], [-1.804, 3.938, 12.724], [-4.368, 8.336, 12.654], [-3.074, 10.513, 12.66], [-5.633, 6.158, 12.617], [1.985, 6.119, 11.85], [-0.531, 1.754, 11.827], [0.738, 3.937, 11.848], [-1.784, 8.295, 11.834], [-0.505, 10.463, 11.842], [-3.036, 6.105, 11.858], [-1.877, 5.442, 12.676], [-0.681, 7.66, 12.723], [-3.157, 3.286, 12.739], [-5.695, 7.627, 12.652], [-4.401, 9.805, 12.659], [-3.135, 11.985, 12.629], [0.554, 5.495, 11.853], [1.796, 7.674, 11.834], [-0.699, 3.306, 11.828], [-3.219, 7.665, 11.839], [-1.952, 9.848, 11.82], [-4.464, 5.481, 11.841], [-1.61, 8.312, 14.602], [-2.365, 10.938, 14.621], [-4.938, 11.688, 14.818], [-0.116, 12.9, 14.815], [-2.632, 13.692, 14.595], [1.016, 7.779, 14.72], [-0.583, 15.581, 14.646], [-3.363, 16.311, 14.621], [0.304, 10.3, 14.732], [2.51, 12.317, 14.671], [-0.59, 7.216, 16.972], [-1.153, 9.832, 16.935], [-3.787, 10.481, 16.981], [1.03, 11.806, 16.975], [-1.636, 12.43, 16.969], [-4.217, 13.134, 16.945], [0.547, 14.434, 16.936], [-2.123, 15.075, 16.92], [1.53, 9.201, 17.01], [-2.647, 17.679, 16.978], [0.547, 6.067, 19.199], [0.044, 8.682, 19.199], [-2.598, 9.335, 19.199], [2.182, 10.643, 19.199], [-0.46, 11.296, 19.199], [-3.101, 11.95, 19.199], [1.679, 13.257, 19.199], [-0.963, 13.911, 19.199], [-3.604, 14.564, 19.199], [-1.466, 16.526, 19.199], [-1.55, 8.246, 21.446], [-2.053, 10.86, 21.446], [-4.695, 11.514, 21.446], [0.086, 12.821, 21.446], [-2.556, 13.475, 21.446], [1.092, 7.592, 21.446], [-0.418, 15.436, 21.446], [-3.059, 16.09, 21.446], [0.589, 10.207, 21.446], [2.727, 12.168, 21.446]]}, "notes_on_the_results": {"warnings": ["The film lies on a thinner slab than the surface energy is for, and wasn't tried on a thicker one."]}, "run_times": ["search of a film's placings with PET-MAD (136 atoms): 93 s on 16 vCPUs (AMD EPYC).", "r²SCAN+rVV10 relaxation of a slab, 5 runs (40 to 136 atoms): 30 to 308 s each on 16 vCPUs (AMD EPYC, Intel Xeon).", "r²SCAN+rVV10 levels of a slab (136 atoms): 68 s on 16 vCPUs (AMD EPYC)."]}